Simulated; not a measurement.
{"formula": "PtCu2Au", "space_group": "Fm-3m", "property": "relaxed structure and formation energy", "method": {"name": "r²SCAN", "program": "dft", "known_error": "On alloys and other crystals with few anions or none in our tests, it missed measured formation enthalpies by 0.05 eV per atom and volumes by 1.5% on average. Its competing phases and elements may have used any of our builds. Put on one zero, their energies agreed within 0.13 meV per atom in nine of ten, but about one magnetic run in fifty ended in another state."}, "notes": ["A learned potential took the relaxation's first steps, and DFT finished it. No distortion of lower symmetry was looked for, except any that an order of spins or orbitals brings, so the crystal may be unstable against one.", "The values with spin–orbit coupling rest on a further run, with no atom moved. All the others leave it out.", "The hull is built from a list of measured and predicted phases of these elements, in the same method. Most of those were relaxed by a learned potential and then loosely by DFT, which in a few left the potential's cell as it was.", "In our tests the cohesive energies of 22 transition metals missed by 0.4 eV per atom on average, and a compound carries its elements' errors in proportion.", "The states at the Fermi level are averaged over about 0.1 eV.", "The formation energy is relative to fcc Pt, fcc Cu and fcc Au."], "structure": {"cell": {"a": 6.055}, "sites": [["Pt", "4a", 0, 0, 0], ["Cu", "8c", 0.25, 0.25, 0.25], ["Au", "4b", 0.5, 0.5, 0.5]], "relaxed_in": "r²SCAN", "before_relaxation": {"source": "a calculated one from the Alexandria database", "space_group": "Fm-3m", "cell": {"a": 6.122}, "sites": [["Pt", "4a", 0, 0, 0], ["Cu", "8c", 0.25, 0.25, 0.25], ["Au", "4b", 0.5, 0.5, 0.5]]}}, "values": {"formation_energy_eV_per_atom": -0.106, "energy_above_hull_meV_per_atom": 28, "cohesive_energy_eV_per_atom": 4.33, "band_gap_eV": 0.0, "states_at_fermi_level_per_eV_per_atom": 0.31, "unenhanced_sommerfeld_coefficient_mJ_per_K2_per_mol_of_atoms": 0.74, "density_g_per_cm3": 15.54, "volume_Å3_per_atom": 13.87, "magnetic_order": "none", "formation_energy_with_spin_orbit_eV_per_atom": -0.103, "band_gap_with_spin_orbit_eV": 0.0, "states_at_fermi_level_with_spin_orbit_per_eV_per_atom": 0.32, "dimensions_of_bonding": 3, "is_polar": false, "nearest_neighbours_Å": {"Cu–Au": 2.62, "Pt–Cu": 2.62}, "neighbours": {"Pt": "8 Cu at 2.62 Å and 6 Au at 3.03 Å", "Cu": "4 Au at 2.62 Å, 4 Pt at 2.62 Å and 6 Cu at 3.03 Å", "Au": "8 Cu at 2.62 Å and 6 Pt at 3.03 Å"}, "lowest_mixture_of_other_formulas": [{"formula": "PtCu3Au2", "space_group": "Cmmm", "share_of_atoms": 0.75, "formation_energy_eV_per_atom": -0.112, "structure_is_from": "Alexandria"}, {"formula": "PtCu", "space_group": "R-3m", "share_of_atoms": 0.25, "formation_energy_eV_per_atom": -0.184, "structure_is_from": "the Materials Project"}], "energy_above_that_mixture_meV_per_atom": 24}, "notes_on_the_results": {"notes": ["The crystal lies 28 meV per atom above another structure of this formula, one from Alexandria in space group Cmmm. That structure has a formation energy of −0.135 eV per atom and 13.9 Å³ per atom, and is listed with 4 atoms in its primitive cell. On its own mesh of k-points, that structure's gap is zero in r²SCAN.", "The relaxed crystal is itself among the listed phases, one built by analogy with a form of PdCu₂Au.", "No lower state came from starting with parallel spins."]}, "run_times": {"relaxation_and_ground_state": ["The learned potential PET-MAD, first guess at the structure, which DFT may not use (4 atoms): 10 s on 4 vCPUs (Intel Xeon).", "r²SCAN single point, 4 runs (4 atoms): from 5 s (8×8×8 k-mesh, light settings) to 7 s (8×8×8 k-mesh, spin-polarised, light settings) on 4 vCPUs (Intel Xeon), summing to 24 s.", "r²SCAN relaxation, 2 runs (4 atoms, 5 steps): 8 s (9×9×9 k-mesh) and 19 s (16×16×16 k-mesh) on 4 vCPUs (Intel Xeon).", "r²SCAN single point with band energies (4 atoms, 9×9×9 k-mesh, bands at 132 k-points): 8 s on 4 vCPUs (Intel Xeon).", "r²SCAN single point with density of states (4 atoms, 14×14×14 k-mesh): 10 s on 4 vCPUs (Intel Xeon).", "r²SCAN+SOC single point with density of states (4 atoms, 14×14×14 k-mesh): 13 s on 16 vCPUs (Intel Xeon).", "Together these used 8.7 vCPU-minutes."]}}